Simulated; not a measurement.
{"material": "RuAl(110) on O-ended PtCoO₂(01−11) (delafossite structure)", "family": "metal films on ceramics with which they would react", "design": {"metal": "RuAl(110)", "substrate": "PtCoO2(01-11):O"}, "interface": "RuAl(110) on O-ended PtCoO₂(01−11) (delafossite structure)", "metal_structure": "caesium chloride", "model": "A clean film on a clean face, at 0 K. It is strained to a common cell with at least six of its atoms to a layer, and never to a smaller one or a multiple of that, even where the two lattices match, so it usually meets the face at many different sites. The work of adhesion is the work to part them, or twice the metal's surface energy if that is less. The contact angle follows from it by the Young–Dupré equation.", "method": "r²SCAN+rVV10 with PAW at 450 eV, in the DFT code. The learned potential PET-MAD searched for the face's reconstruction and the film's placing, and DFT relaxed the lowest that it found, with the ceramic's lower half held and the film's outer layers rigid. There is no dipole correction. Each material's crystal and surface energy, and an insulator's band edges, were calculated once beforehand, and aren't among this design's timed runs.", "check_against_measurements": {"summary": "This method failed its check. On 45 pairs that would react, changes in the work of adhesion were 1.3 J/m² from those of liquid drops, mostly read at second hand, where 0.45 was allowed and predicting none gives 0.94. Under half of the large changes had the right sign. The drops' works were divided by 0.78, for temperature. A real drop lies on the products of its reaction, while this film lies on the unreacted crystal. The angle was not scored, and the height and any barrier are unchecked.", "properties": {}}, "known_limit": "There is no Hubbard U, and no spin unless the metal is a magnet, so the oxide's metal ions at the cut face may be poorly described.", "warnings": ["This face's ending names its highest atoms, or an ionic crystal's highest cation, which needn't make up its whole outer plane.", "To fit the cell, the film is strained by over 7% in one direction, far more than a thick film would hold. The work to part is that strained film's, while the metal's surface energy, which sets the contact angle and caps the work of adhesion, is the unstrained one.", "The film is perfectly ordered, and none of its elements is let gather at a face. Its contact angle is only formal."], "work_of_adhesion_J_per_m2": 3.03, "work_to_part_J_per_m2": 3.03, "work_to_part_before_sides_relax_J_per_m2": 3.93, "work_to_part_by_PET_MAD_J_per_m2": 2.56, "given_back_as_sides_relax_J_per_m2": {"film": 0.52, "ceramic": 0.38}, "contact_angle_degrees": 83, "metal_surface_energy_J_per_m2": 2.7, "ceramic_surface_energy_mean_of_both_faces_J_per_m2": 2.37, "first_layer_above_highest_ceramic_atom_angstrom": 1.46, "first_layer_to_nearest_ceramic_atom": {"Al–Co": {"least_angstrom": 2.71, "mean_angstrom": 3.19, "film_atoms": 8, "film_atoms_near_the_least": 4, "near_means_within_angstrom": 0.35}, "Al–O": {"least_angstrom": 1.81, "mean_angstrom": 2.5, "film_atoms": 8, "film_atoms_near_the_least": 3, "near_means_within_angstrom": 0.35}, "Al–Pt": {"least_angstrom": 2.41, "mean_angstrom": 3.01, "film_atoms": 8, "film_atoms_near_the_least": 3, "near_means_within_angstrom": 0.35}, "Ru–Co": {"least_angstrom": 2.63, "mean_angstrom": 3.25, "film_atoms": 8, "film_atoms_near_the_least": 4, "near_means_within_angstrom": 0.35}, "Ru–O": {"least_angstrom": 1.95, "mean_angstrom": 2.57, "film_atoms": 8, "film_atoms_near_the_least": 3, "near_means_within_angstrom": 0.35}, "Ru–Pt": {"least_angstrom": 2.56, "mean_angstrom": 3.03, "film_atoms": 8, "film_atoms_near_the_least": 5, "near_means_within_angstrom": 0.35}}, "in_the_top_angstrom_of_a_cell_of_the_bare_face": "3 O, 1 Pt and 1 Co", "area_angstrom2": 100.8, "film_principal_strains": [0.0914, -0.0788], "angle_as_laid_between_film_shortest_in_plane_bond_and_face_shortest_repeat_degrees": 0.0, "k_mesh": [5, 2, 1], "crystals": ["PtCoO₂ is indexed in R-3m, with a = 2.811 Å, c = 17.763 Å, as DFT relaxed it. It started from the Materials Project's entry mp-19210, which PET-MAD relaxed first.", "RuAl is indexed in Pm-3m, with a = 2.977 Å, as DFT relaxed it. It started from the Crystallography Open Database's entry 1527371, which PET-MAD relaxed first."], "structure_relaxed_by_PET_MAD": {"cell_angstrom": [[0.439, -5.606, 0.0], [17.765, 2.803, 0.0], [0.0, 0.0, 27.234]], "elements": ["Co", "Co", "O", "O", "Pt", "Pt", "O", "O", "Co", "Co", "O", "O", "Pt", "Pt", "O", "O", "Co", "Co", "O", "O", "Pt", "Pt", "O", "O", "Co", "Co", "O", "O", "Pt", "Pt", "O", "O", "Co", "Co", "O", "O", "Pt", "Pt", "O", "O", "Co", "Co", "O", "O", "Pt", "Pt", "O", "O", "Co", "Co", "O", "O", "Pt", "Pt", "O", "O", "Co", "Co", "O", "O", "Pt", "Pt", "O", "O", "Co", "Co", "O", "O", "Pt", "Pt", "O", "O", "Co", "Co", "O", "O", "Pt", "Pt", "O", "O", "Co", "Co", "O", "O", "Pt", "Pt", "O", "O", "Al", "Al", "Al", "Al", "Al", "Al", "Al", "Al", "Ru", "Ru", "Ru", "Ru", "Ru", "Ru", "Ru", "Ru", "Al", "Al", "Al", "Al", "Al", "Al", "Al", "Al", "Ru", "Ru", "Ru", "Ru", "Ru", "Ru", "Ru", "Ru", "Al", "Al", "Al", "Al", "Al", "Al", "Al", "Al", "Ru", "Ru", "Ru", "Ru", "Ru", "Ru", "Ru", "Ru", "Al", "Al", "Al", "Al", "Al", "Al", "Al", "Al", "Ru", "Ru", "Ru", "Ru", "Ru", "Ru", "Ru", "Ru"], "positions_angstrom": [[9.431, -3.489, 5.5], [9.211, -0.686, 5.5], [14.099, 1.105, 5.539], [14.318, -1.698, 5.539], [12.17, 0.954, 5.855], [12.39, -1.849, 5.855], [10.164, 0.798, 6.032], [10.384, -2.005, 6.032], [15.411, -3.022, 6.208], [15.191, -0.22, 6.208], [2.602, -4.026, 6.358], [2.383, -1.223, 6.358], [0.674, -4.178, 6.679], [0.455, -1.375, 6.679], [16.217, 1.271, 6.847], [16.437, -1.532, 6.847], [3.262, 0.256, 7.014], [3.482, -2.547, 7.014], [8.669, -3.55, 7.162], [8.45, -0.747, 7.162], [6.712, -3.704, 7.443], [6.492, -0.901, 7.443], [4.732, -3.859, 7.647], [4.512, -1.056, 7.647], [9.426, 0.739, 7.807], [9.646, -2.063, 7.807], [14.764, -3.073, 7.95], [14.544, -0.27, 7.95], [12.799, -3.226, 8.217], [12.579, -0.424, 8.217], [10.829, -3.38, 8.471], [10.61, -0.578, 8.471], [15.505, 1.216, 8.6], [15.725, -1.587, 8.6], [2.624, 0.206, 8.758], [2.844, -2.597, 8.758], [0.658, 0.052, 9.023], [0.878, -2.751, 9.023], [16.894, -2.905, 9.287], [16.674, -0.103, 9.287], [4.023, -3.915, 9.418], [3.803, -1.112, 9.418], [8.696, 0.682, 9.549], [8.916, -2.121, 9.549], [6.727, 0.527, 9.82], [6.947, -2.275, 9.82], [4.755, 0.376, 10.112], [4.973, -2.429, 10.119], [10.08, -3.428, 10.27], [9.863, -0.622, 10.265], [14.73, 1.131, 10.33], [14.949, -1.668, 10.33], [12.76, 0.996, 10.645], [12.976, -1.804, 10.642], [10.796, 0.871, 10.986], [11.016, -1.947, 10.966], [16.126, -2.994, 10.973], [15.904, -0.191, 10.979], [3.314, -3.964, 11.167], [3.097, -1.164, 11.169], [1.32, -4.158, 11.288], [1.106, -1.36, 11.299], [16.874, 1.296, 11.585], [17.094, -1.522, 11.571], [4.086, 0.327, 11.889], [4.302, -2.463, 11.904], [9.35, -3.439, 12.055], [9.136, -0.645, 12.03], [7.373, -3.604, 12.314], [7.166, -0.805, 12.349], [5.444, -3.784, 12.555], [5.234, -0.974, 12.54], [10.008, 0.826, 12.815], [10.271, -1.937, 12.787], [15.371, -3.077, 12.71], [15.147, -0.281, 12.733], [13.412, -3.211, 13.046], [13.204, -0.384, 13.188], [11.39, -3.267, 13.583], [11.183, -0.464, 13.422], [16.108, 1.2, 13.348], [16.342, -1.585, 13.359], [3.292, 0.304, 13.579], [3.534, -2.558, 13.631], [1.319, 0.014, 13.557], [1.564, -2.793, 13.599], [17.541, -2.933, 13.888], [17.35, -0.113, 13.714], [15.054, -6.863, 15.46], [17.066, -2.905, 15.639], [19.38, -4.547, 15.747], [21.662, -1.114, 14.816], [23.838, -2.898, 15.416], [26.17, -4.365, 14.817], [28.065, -0.678, 15.266], [12.716, -5.145, 15.542], [12.462, -2.299, 15.408], [14.844, -4.074, 15.327], [17.232, -5.827, 15.575], [19.383, -1.711, 15.872], [21.617, -3.869, 15.18], [24.249, -5.665, 15.412], [25.878, -1.73, 14.761], [28.343, -3.439, 15.152], [13.609, -3.184, 17.502], [15.962, -4.868, 17.561], [18.36, -6.608, 17.681], [20.457, -3.012, 17.62], [22.811, -4.646, 17.407], [24.7, -0.905, 17.54], [27.064, -2.481, 17.374], [29.39, -4.262, 17.494], [13.836, -6.015, 17.55], [15.775, -2.138, 17.569], [18.174, -3.838, 17.634], [20.646, -5.632, 17.568], [22.487, -1.826, 17.343], [24.969, -3.612, 17.495], [27.202, -5.302, 17.238], [29.195, -1.426, 17.479], [15.046, -6.876, 19.629], [16.992, -3.022, 19.629], [19.377, -4.774, 19.629], [21.323, -0.92, 19.629], [23.708, -2.672, 19.629], [26.094, -4.424, 19.629], [28.04, -0.57, 19.629], [12.66, -5.124, 19.629], [12.44, -2.322, 19.629], [14.826, -4.073, 19.629], [17.211, -5.825, 19.629], [19.157, -1.971, 19.629], [21.543, -3.723, 19.629], [23.928, -5.475, 19.629], [25.874, -1.621, 19.629], [28.259, -3.373, 19.629], [13.633, -3.197, 21.734], [16.019, -4.949, 21.734], [18.404, -6.701, 21.734], [20.35, -2.847, 21.734], [22.735, -4.599, 21.734], [24.681, -0.745, 21.734], [27.067, -2.497, 21.734], [29.452, -4.248, 21.734], [13.853, -6.0, 21.734], [15.799, -2.146, 21.734], [18.184, -3.898, 21.734], [20.57, -5.65, 21.734], [22.516, -1.796, 21.734], [24.901, -3.548, 21.734], [27.286, -5.3, 21.734], [29.232, -1.446, 21.734]]}, "structure_relaxed_by_DFT": {"cell_angstrom": [[0.439, -5.606, 0.0], [17.765, 2.803, 0.0], [0.0, 0.0, 27.234]], "elements": ["Co", "Co", "O", "O", "Pt", "Pt", "O", "O", "Co", "Co", "O", "O", "Pt", "Pt", "O", "O", "Co", "Co", "O", "O", "Pt", "Pt", "O", "O", "Co", "Co", "O", "O", "Pt", "Pt", "O", "O", "Co", "Co", "O", "O", "Pt", "Pt", "O", "O", "Co", "Co", "O", "O", "Pt", "Pt", "O", "O", "Co", "Co", "O", "O", "Pt", "Pt", "O", "O", "Co", "Co", "O", "O", "Pt", "Pt", "O", "O", "Co", "Co", "O", "O", "Pt", "Pt", "O", "O", "Co", "Co", "O", "O", "Pt", "Pt", "O", "O", "Co", "Co", "O", "O", "Pt", "Pt", "O", "O", "Al", "Al", "Al", "Al", "Al", "Al", "Al", "Al", "Ru", "Ru", "Ru", "Ru", "Ru", "Ru", "Ru", "Ru", "Al", "Al", "Al", "Al", "Al", "Al", "Al", "Al", "Ru", "Ru", "Ru", "Ru", "Ru", "Ru", "Ru", "Ru", "Al", "Al", "Al", "Al", "Al", "Al", "Al", "Al", "Ru", "Ru", "Ru", "Ru", "Ru", "Ru", "Ru", "Ru", "Al", "Al", "Al", "Al", "Al", "Al", "Al", "Al", "Ru", "Ru", "Ru", "Ru", "Ru", "Ru", "Ru", "Ru"], "positions_angstrom": [[9.431, -3.489, 5.5], [9.211, -0.686, 5.5], [14.099, 1.105, 5.539], [14.318, -1.698, 5.539], [12.17, 0.954, 5.855], [12.39, -1.849, 5.855], [10.164, 0.798, 6.032], [10.384, -2.005, 6.032], [15.411, -3.022, 6.208], [15.191, -0.22, 6.208], [2.602, -4.026, 6.358], [2.383, -1.223, 6.358], [0.674, -4.178, 6.679], [0.455, -1.375, 6.679], [16.217, 1.271, 6.847], [16.437, -1.532, 6.847], [3.262, 0.256, 7.014], [3.482, -2.547, 7.014], [8.669, -3.55, 7.162], [8.45, -0.747, 7.162], [6.712, -3.704, 7.443], [6.492, -0.901, 7.443], [4.732, -3.859, 7.647], [4.512, -1.056, 7.647], [9.426, 0.739, 7.807], [9.646, -2.063, 7.807], [14.764, -3.073, 7.95], [14.544, -0.27, 7.95], [12.799, -3.226, 8.217], [12.579, -0.424, 8.217], [10.829, -3.38, 8.471], [10.61, -0.578, 8.471], [15.505, 1.216, 8.6], [15.725, -1.587, 8.6], [2.624, 0.206, 8.758], [2.844, -2.597, 8.758], [0.658, 0.052, 9.023], [0.878, -2.751, 9.023], [16.894, -2.905, 9.287], [16.674, -0.103, 9.287], [4.023, -3.915, 9.418], [3.803, -1.112, 9.418], [8.696, 0.682, 9.549], [8.916, -2.121, 9.549], [6.727, 0.527, 9.82], [6.947, -2.275, 9.82], [4.76, 0.375, 10.102], [4.978, -2.43, 10.111], [10.079, -3.429, 10.269], [9.867, -0.624, 10.258], [14.721, 1.135, 10.328], [14.939, -1.665, 10.327], [12.752, 0.994, 10.642], [12.966, -1.802, 10.634], [10.796, 0.866, 10.971], [11.016, -1.948, 10.96], [16.113, -2.988, 10.976], [15.893, -0.188, 10.973], [3.307, -3.974, 11.163], [3.091, -1.173, 11.162], [1.308, -4.163, 11.298], [1.096, -1.359, 11.308], [16.867, 1.298, 11.572], [17.084, -1.514, 11.568], [4.081, 0.317, 11.878], [4.296, -2.473, 11.897], [9.336, -3.453, 12.035], [9.13, -0.65, 11.996], [7.357, -3.614, 12.305], [7.147, -0.816, 12.273], [5.426, -3.795, 12.567], [5.22, -0.988, 12.539], [9.994, 0.818, 12.801], [10.231, -1.948, 12.786], [15.344, -3.059, 12.707], [15.128, -0.264, 12.711], [13.381, -3.204, 13.026], [13.17, -0.387, 13.144], [11.374, -3.273, 13.565], [11.153, -0.48, 13.441], [16.094, 1.214, 13.33], [16.325, -1.561, 13.358], [3.29, 0.276, 13.564], [3.512, -2.582, 13.613], [1.32, 0.028, 13.555], [1.542, -2.79, 13.57], [17.537, -2.916, 13.855], [17.328, -0.087, 13.744], [15.067, -6.868, 15.445], [17.061, -2.901, 15.597], [19.391, -4.51, 15.688], [21.715, -1.136, 14.767], [23.896, -2.881, 15.437], [26.237, -4.557, 14.612], [28.075, -0.706, 15.236], [12.722, -5.175, 15.532], [12.463, -2.261, 15.392], [14.834, -4.074, 15.316], [17.245, -5.863, 15.618], [19.436, -1.7, 15.881], [21.676, -3.893, 15.153], [24.217, -5.592, 15.465], [25.927, -1.796, 14.718], [28.297, -3.416, 15.156], [13.63, -3.173, 17.479], [15.976, -4.857, 17.538], [18.361, -6.615, 17.674], [20.498, -3.065, 17.598], [22.818, -4.608, 17.444], [24.732, -0.933, 17.51], [27.078, -2.437, 17.413], [29.405, -4.237, 17.485], [13.859, -6.021, 17.519], [15.801, -2.158, 17.538], [18.199, -3.833, 17.574], [20.655, -5.674, 17.468], [22.506, -1.825, 17.327], [25.008, -3.643, 17.491], [27.214, -5.279, 17.186], [29.218, -1.394, 17.431], [15.069, -6.879, 19.586], [17.015, -3.025, 19.586], [19.4, -4.777, 19.586], [21.346, -0.923, 19.586], [23.732, -2.675, 19.586], [26.117, -4.427, 19.586], [28.063, -0.573, 19.586], [12.684, -5.127, 19.586], [12.464, -2.325, 19.586], [14.849, -4.076, 19.586], [17.234, -5.828, 19.586], [19.18, -1.974, 19.586], [21.566, -3.726, 19.586], [23.951, -5.478, 19.586], [25.897, -1.624, 19.586], [28.282, -3.376, 19.586], [13.656, -3.2, 21.691], [16.042, -4.952, 21.691], [18.427, -6.704, 21.691], [20.373, -2.85, 21.691], [22.758, -4.602, 21.691], [24.704, -0.748, 21.691], [27.09, -2.5, 21.691], [29.475, -4.252, 21.691], [13.876, -6.003, 21.691], [15.822, -2.15, 21.691], [18.207, -3.901, 21.691], [20.593, -5.653, 21.691], [22.539, -1.799, 21.691], [24.924, -3.551, 21.691], [27.31, -5.303, 21.691], [29.255, -1.449, 21.691]]}, "notes_on_the_results": {"warnings": ["By PET-MAD's energies of known phases, these two would react, by 0.66 eV an atom. This is their contact before any new phase has grown."]}, "run_times": ["search of a film's placings with PET-MAD (152 atoms): 171 s on 16 vCPUs (AMD EPYC).", "r²SCAN+rVV10 relaxation of a slab, 5 runs (64 to 152 atoms): 101 to 944 s each on 16 vCPUs (AMD EPYC, Intel Xeon)."]}